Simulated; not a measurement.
{"formula": "Sc3Sn", "space_group": "Pm-3m", "property": "plasma frequency and Fermi velocity", "method": {"name": "r²SCAN", "program": "The DFT code and BoltzTraP2 26.3.1", "known_error": "In our tests on 28 metals, its plasma frequencies missed the measured ones by 13% in the median and were mostly too high, most of all in the magnets Fe and FeSn, at 1.7 and 2.6 times the measured."}, "notes": ["BoltzTraP2 interpolated the bands from 110 irreducible k-points. The sums over the Fermi surface are at 300 K, without spin–orbit coupling. The plasma frequency is Drude's, unscreened. All electrons are taken to have one mean free path λ, which isn't calculated. Correlations that make electrons heavier are left out.", "These are the figures of the magnetic order that is given, and can change much with that order.", "The remaining notes are on the crystal's structure and ground state.", "r²SCAN can give a metal moments that are too large, or that the real one lacks, and can choose the wrong order."], "caution": "The crystal's structure or ground state is in some doubt; see the notes after the results.", "values": {"plasma_frequency_eV": 3.08, "rms_fermi_velocity_1e5_m_per_s": 3.68, "resistivity_times_mean_free_path_1e-16_ohm_m2": 20.4, "spin_polarisation_of_current_percent": 20}, "structure": {"cell": {"a": 4.516}, "sites": [["Sc", "3c", 0, 0.5, 0.5], ["Sn", "1a", 0, 0, 0]], "relaxed_in": "r²SCAN", "starting_structure": "a calculated one from the Materials Project"}, "ground_state": {"method": "r²SCAN", "program": "dft", "energy_above_hull_meV_per_atom": 7, "magnetic_order": "ferromagnetic"}, "notes_on_the_results": {"notes": ["The mean plasma frequency is 2.39 eV for the majority spin and 1.95 eV for the minority spin, which add in squares. In these sums the two spins have 0.47 and 0.14 states per eV and atom, with root-mean-square velocities of 3.25 and 4.84 × 10⁵ m/s. With one relaxation time, the current's spin polarisation is 20%, in favour of the majority spin.", "The remaining notes are on the crystal's structure and ground state.", "The crystal lies 7 meV per atom above another structure of this formula, one from the Materials Project in space group P6_3/mmc."]}, "run_times": {"this_property": ["r²SCAN single point with band energies, 2 runs (4 atoms, 2,916 k-points, spin-polarised): 25 s (bands at 44 k-points) and 27 s (bands at 110 k-points) on 4 vCPUs (AMD EPYC).", "r²SCAN single point with band energies (4 atoms, 2,916 k-points, bands at 320 k-points, spin-polarised): 13 s on 16 vCPUs (AMD EPYC).", "BoltzTraP2, band interpolation and Boltzmann transport, 2 runs (4 atoms): 5 s (10 bands, 44 irreducible k-points) and 6 s (11 bands, 110 irreducible k-points) on 4 vCPUs (AMD EPYC).", "Together these used 7.7 vCPU-minutes."]}}